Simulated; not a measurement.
{"formula": "MgCd3Te4", "space_group": "P-43m", "property": "point defect", "of": {"defect": "In on Cd's site"}, "method": {"name": "HSE06 supercell at one k-point, with the atoms held where r²SCAN+rVV10 left them after a search in PBEsol, and corrected for its size", "program": "VASP 6.6.1, with our DFT code for the band gap and the permittivities, and pydefect 0.10.1 for the correction", "known_error": "Twenty donors' levels were 0.13 eV from measured ones on average, but the eight deeper than 0.1 eV were 0.3 off and the worst 1.2."}, "notes": ["Charges from +1 to −1 were calculated, in a supercell of 48 atoms whose images lie 11.3 Å apart. There, at one mean-value k-point, away from Γ, VASP relaxed nine defect structures with PBEsol, and then, with r²SCAN+rVV10, the best at each charge that the defect held. A relaxation stops, often at its first step in the second functional, once it is predicted to gain under 4 meV more in the first or 8 meV in the second, and that gain is counted. One that runs out of steps may have up to 50 meV left. The size correction (after Kumagai and Oba) uses a static permittivity of 9.5.", "A DX centre isn't ruled out, since the search has missed that deep state of charge −1 in other such donors. Only the nearest neighbours are listed, so longer bonds may be left out.", "A shallow level's depth isn't the hybrid's own, since the model takes its mass and permittivity from the study in r²SCAN.", "The remaining notes are on the crystal's structure and ground state.", "The gap in r²SCAN+rVV10 is typically 20 to 30% too narrow, by our tests.", "With spin–orbit coupling a gap in r²SCAN+rVV10 is usually too narrow, so it needn't be nearer the real one than the gap without."], "structure": {"cell": {"a": 6.496}, "sites": [["Mg", "1a", 0, 0, 0], ["Cd", "3c", 0, 0.5, 0.5], ["Te", "4e", 0.2472, 0.2472, 0.2472]], "relaxed_in": "r²SCAN+rVV10", "starting_structure": "an ordered model of a disordered alloy, made by putting other elements into a structure from the Materials Project or the Crystallography Open Database and relaxing it with the learned potential PET-OMat"}, "values": {"host_band_gap_eV": 2.0, "stable_charges": [1, 0], "further_charges_may_be_stable": true, "transition_levels": [{"charges": "+1/0", "above_valence_band_eV": 1.98, "below_conduction_band_eV": 0.02, "kind": "shallow donor"}]}, "ground_state": {"method": "r²SCAN+rVV10", "program": "our DFT code", "energy_above_hull_meV_per_atom": 2, "magnetic_order": "none"}, "repeats": [{"of": "the study of a defect in HSE06", "report": ["Our DFT code repeated one HSE06 run for each charge that counts, on the structure that was picked from VASP's runs, with its own PAW files. Counting from the valence-band top, it has (+1/0) shallow, about 0.021 eV from the conduction-band bottom by a hydrogen-like model (shallow, about 0.021 eV from the conduction-band bottom by a hydrogen-like model). VASP's values are in brackets. Any hydrogen-like estimate comes from our DFT code's own mass. The gap, the step from the supercell's k-point to the true valence-band top and the permittivity weren't repeated. Our DFT code's orbitals weren't examined, so VASP's runs decide which states count. A shallow level is a hydrogen-like estimate, and the search for a deeper state wasn't repeated.", "VASP finds no acceptor level, and the states that our DFT code repeated give none."], "run_times": {"this_calculation": ["Our DFT code, HSE06 single point, 4 runs (48 atoms, 1 k-point): from 87 s (charged cell) to 3.0 min (spin-polarised) on 16 vCPUs, summing to 7.5 min.", "pydefect, finite-size charge corrections, 2 runs: 2 to 3 s each on 4 vCPUs (AMD EPYC).", "Our DFT code, r²SCAN+rVV10 single point with band energies (8 atoms, 5×5×5 k-mesh, bands at 26 k-points): 10 s on 4 vCPUs (AMD EPYC).", "Together these used 2.0 vCPU-hours."]}}], "notes_on_the_results": {"notes": ["VASP then ran HSE06 on four of the defect's structures and on the perfect cell, with the atoms held. Those are the states that were stable in r²SCAN or might become so, and the hybrid hasn't tested any other charge. The valence-band top is the perfect cell's highest level, moved by r²SCAN's step from its k-point to the true top, and the gap of 2.0 eV is HSE06's by our DFT code. These values leave out spin–orbit coupling, which narrows the ground state's gap by 0.26 eV.", "As the Fermi level rises through the gap, the defect's charge goes from +1 to 0. (+1/0) is shallow: no deeper state of its electron was found, and a hydrogen-like model with a calculated band mass of 0.14 free-electron masses binds it by roughly 0.021 eV. No negative state was found to be stable in the gap (but no starting structure put a second electron into the first one's distortion).", "Counting from the valence-band top, the study from r²SCAN+rVV10's energies, in the same gap, has (+1/0) at 1.77 eV. That study's energy at a charge of 0 isn't plain r²SCAN's, whose self-interaction tends to spread a carrier. The trapped electron's energy is taken from its orbital, as calculated in the same structure without that carrier. Not all of that study's levels are settled.", "At a charge of +1, it has 4 Te at 2.80 Å, where Cd had 4 Te at 2.82 Å."]}, "run_times": {"this_property": ["Our DFT code, r²SCAN single point, 2 runs (8 atoms): 6 s (32 k-points) and 10 s (128 k-points) on 4 vCPUs (AMD EPYC).", "Our DFT code, r²SCAN single point with band energies, 3 runs (8 atoms): from 8 s (32 k-points, bands at 8 k-points) to 9 s (32 k-points, bands at 19 k-points) on 4 vCPUs (AMD EPYC), summing to 25 s.", "Our DFT code, HSE06 single point with band energies (8 atoms, 32 k-points, bands at 1 k-point): 18 s on 16 vCPUs (AMD EPYC).", "Our DFT code, r²SCAN DFPT Γ-point phonons, permittivity and Born charges with their ground state (8 atoms, 54 k-points, 54-point k-mesh for the density and further k-points of its own for the field's response): 40 s on 16 vCPUs (AMD EPYC).", "pydefect, finite-size charge corrections, 15 runs: 2 to 3 s each on 4 vCPUs, summing to 31 s.", "Its runs, timed or not, include those on the perfect crystal, and the semilocal search for the defect's structures."]}}